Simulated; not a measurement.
{"formula": "BaCe2NpN5", "space_group": "Immm", "property": "magnetic ground state among collinear orders", "method": {"name": "r²SCAN", "program": "dft", "known_error": "On compounds of Ce, Yb and the actinides in our tests, it told rightly whether a magnet has a net moment or is an antiferromagnet in 29 of 41, and gave moments to 30 of 43 that have no magnetic order."}, "notes": ["The moments are spins alone, and a site's is that within a sphere whose radius is about 0.4 of its atom's shortest bond.", "A label such as N1 counts that element's sites, in the structure's order.", "The values with spin–orbit coupling rest on a further run, with no atom moved and the spins started along c. All the others leave it out. A small change in an actinide's spin doesn't show that the coupling matters little.", "r²SCAN leaves the 4f electron of trivalent Ce at the Fermi level, which can make an insulator a metal. A partly filled 4f shell has several states in r²SCAN, and a calculation can end in one that is up to 0.1 eV per atom above the lowest.", "A partly filled 5f shell has several states in r²SCAN, and a calculation can end in one that is up to 0.1 eV per atom above the lowest, with another gap and another ranking of the magnetic orders.", "The moments on neptunium are the spins alone, without the orbital moment, which opposes the spin and is usually as large or larger. The real moments on neptunium, and their order, may be quite different, or they may vanish.", "r²SCAN puts the filled 5f levels of neptunium too high and the empty ones too low, so the real gap may be much wider than r²SCAN's.", "The moment on Ce is the spin alone, without the orbital moment, which opposes the spin and is usually larger."], "caution": "Some of these results are doubtful; see the notes after them.", "structure": {"cell": {"a": 4.143, "b": 6.168, "c": 11.783}, "sites": [["Ba", "2a", 0, 0, 0], ["Ce", "4j", 0.5, 0, 0.2779], ["Np", "2c", 0.5, 0.5, 0], ["N", "2d", 0.5, 0, 0.5], ["N", "8l", 0, 0.2327, 0.3573]], "relaxed_in": "r²SCAN", "starting_structure": "a calculated one from the Alexandria database"}, "values": {"magnetic_order": "antiferromagnetic", "kind_of_order_is_decided_in_this_method": true, "net_moment_μB_per_formula_unit": 0.0, "site_moments_μB": {"Ce": [0.46, -0.46], "Np": [1.13, -1.13], "N1": [0.08, -0.08], "N2": [0.06, -0.06]}, "with_spin_orbit": {"sizes_of_spin_moments_μB": {"Ce": 0.44, "Np": 1.04}}, "without_it_on_the_same_k_points": {"sizes_of_spin_moments_μB": {"Ce": 0.46, "Np": 1.13}}, "list_of_orders": [{"order": "the ground state's order (spins opposed in none of the Np–Np pairs at 4.14 Å, none at 6.17 Å, all at 6.96 Å and none of the Ce–Ce pairs at 5.23 Å)", "energy_meV_per_magnetic_atom": -8.3}, {"order": "spins opposed in none of the Np–Np pairs at 4.14 Å, all at 6.17 Å, half at 6.96 Å and none of the Ce–Ce pairs at 5.23 Å", "energy_meV_per_magnetic_atom": -3.8}, {"order": "parallel spins", "energy_meV_per_magnetic_atom": 0}, {"order": "spins opposed in all of the Np–Np pairs at 4.14 Å, all at 6.17 Å, half at 6.96 Å and none of the Ce–Ce pairs at 5.23 Å", "energy_meV_per_magnetic_atom": 2.6}, {"order": "Ce opposed to Np", "energy_meV_per_magnetic_atom": 47}]}, "ground_state": {"method": "r²SCAN", "program": "dft", "energy_above_hull_meV_per_atom": 7}, "notes_on_the_results": {"notes": ["By their coarse meshes of k-points, the list's energies can be several meV off.", "Spins are parallel out to 6.17 Å, and opposed in all of the Np–Np pairs at 6.96 Å and in none at 7.43 Å. The spins form alternating (001) layers, 5.9 Å apart. The pairs of Np spins that N bridges at over 140° are Np–N–Np at 4.14 Å (180°), all parallel.", "This is the lowest state found from 12 collinear starts. The list's distances and energies, per Np, are from rougher runs with fewer k-points, on the structure relaxed from parallel spins. With the full k-points, and relaxed only where that promised a gain, this state lies 8.3 meV per Np below parallel spins. Relaxing this order promised next to no gain, so its structure is the one to which the parallel start relaxed. The list leaves out further states, from +30 up."]}}